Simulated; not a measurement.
{"formula": "Cu2MgO4", "space_group": "I4_1/a", "property": "point defect", "of": {"defect": "C on O's site"}, "method": {"name": "r²SCAN supercell at one k-point, searched from several starting structures in PBEsol, corrected for its size, and set against HSE06's band edges", "program": "VASP 6.6.1, with our DFT code for the band edges and the permittivity, our DFT code for the search for higher spins, and pydefect 0.10.1 for the correction", "known_error": "Twenty-four acceptors' levels were 0.26 eV from measured ones on average, and mostly too deep; formation energies were 0.5 eV off for Schottky and Frenkel pairs, nearly all in halides, and a like calculation of neutral oxygen vacancies was 0.8 eV off."}, "notes": ["Charges from +4 to −2 were calculated, in a supercell of 84 atoms whose images lie 9.7 Å apart. There, at one mean-value k-point, away from Γ, VASP relaxed 22 defect structures with PBEsol, and then, with r²SCAN, the best at each charge that the defect held. A relaxation stops, often at its first step in the second functional, once it is predicted to gain under 4 meV more in the first or 8 meV in the second, and that gain is counted. One that runs out of steps may have up to 50 meV left. The size correction (after Kumagai and Oba) uses a static permittivity of 11 to 24 by axis.", "Only the nearest neighbours are listed, so longer bonds may be left out.", "The remaining notes are on the crystal's structure and ground state.", "In our tests on oxides and fluorides of Cu or Ag that is beyond divalent, the gap in r²SCAN was typically 45 to 65% narrower than HSE06's, which may itself be too wide."], "caution": "Some of these results are doubtful; see the notes after them.", "structure": {"origin_choice": 2, "cell": {"a": 5.368, "c": 9.313}, "sites": [["Cu", "8c", 0, 0, 0], ["Mg", "4b", 0, 0.25, 0.625], ["O", "16f", 0.1569, 0.0468, 0.8272]], "relaxed_in": "r²SCAN", "starting_structure": "a calculated one from the Alexandria database"}, "values": {"host_band_gap_eV": 2.12, "stable_charges": null, "transition_levels": [{"charges": "+3/+1", "above_valence_band_eV": null, "below_conduction_band_eV": null}, {"charges": "+1/0", "above_valence_band_eV": null, "below_conduction_band_eV": null}], "formation_energy_with_fermi_level_at_valence_band_top_eV": {"+3": null, "+2": 5.41, "+1": 6.53, "0": null}, "formation_energy_with_fermi_level_in_mid_gap_eV": null, "growth_for_these_energies": {"chemical_potentials_from_elements_at_0_K_eV": {"C": -5.11, "O": 0.0}, "in_equilibrium_with": ["the phases into which the crystal would decompose, in its place", "solid MgO from the Materials Project", "solid MgCO₃ from the Materials Project"]}, "unpaired_electrons": {"+3": 1, "+1": 1}}, "ground_state": {"method": "r²SCAN", "program": "our DFT code", "energy_above_hull_meV_per_atom": 12, "magnetic_order": "none"}, "notes_on_the_results": {"notes": ["Aligned by the mean electrostatic potential, HSE06's valence-band top lies 0.93 eV below r²SCAN's, and its conduction-band bottom 0.33 eV above r²SCAN's, whose gap is 0.86 eV with the supercell's settings. Unless it is said below, a deep level stays put while those edges move, so its depth changes by that edge's shift.", "The level (+1/0) isn't given: a further electron may well be held like the one before it, but this method can't show how deeply. It isn't known whether the defect can turn negative.", "At a charge of +1, with one unpaired electron and 51% of the atoms' spin on one Cu, it has 2 O at 1.29 to 1.34 Å and 2 Cu at 1.86 to 1.89 Å, where O had 2 Cu at 1.83 Å and 1 Mg at 2.19 Å (of which 1 Mg is now 2.77 Å away), and lies 1.2 Å off the site. At a charge of +3, with one unpaired electron and 54% of the atoms' spin on one Cu and one O, it has 2 O at 1.28 Å and 1 Cu at 1.95 Å, where O had 2 Cu at 1.83 Å and 1 Mg at 2.19 Å (of which 1 Cu is now 3.58 Å away and 1 Mg is now 2.80 Å away), and lies 1.8 Å off the site, and one Cu atom has moved 1.1 Å away from the defect's site.", "By these energies the crystal can't form from O₂ at 1000 K and 1 bar (−1.10 eV for O), so, of the growths that its competing phases allow, the one that needs the least of that gas is taken, whether or not it is the best. These energies put the crystal 10 meV per atom above its competing phases of other formulas, which is within the functional's error, so it is taken as level with them, which narrows the chemical potentials' range or fixes them.", "Where a closed shell's last filled and first empty orbitals lay close in energy and were at least partly localised, our DFT code relaxed it in r²SCAN both without spin and as a triplet. For the charge of +2, where they lay 0.20 eV apart, the triplet was then relaxed in VASP too, and there it lies 0.04 eV higher than the closed shell. So the spin at +2 is unsure in r²SCAN. For the charge of 0, where they lay 0.21 eV apart, the triplet was then relaxed in VASP too, and there it lies 0.24 eV lower than the closed shell, and so takes its place. No state with opposed spins and no net moment was sought.", "This method gives each carrier all of its band edge's move from r²SCAN to HSE06, or none of it, though a carrier may really take a part. Carriers that several atoms near the defect share are given none, which may leave the calculated state too low at a charge of +3. Carriers in a wide orbital are given all of it, which raises the calculated state by 1.9 eV at a charge of +4, and may be too much. So the energy at a charge of +4 or +3 turns on that, and isn't settled. That leaves the list of stable charges and the level (+3/+1) unsettled.", "These further numbers aren't settled. By r²SCAN's own states, at +4, +3, +2, +1 and 0, (+1/0) lies 0.56 eV inside the conduction band.", "These numbers aren't settled, and are only for information. With the Fermi level at the valence-band top, the formation energy came out at 5.77 eV at a charge of +4, 4.23 eV at +3 and 8.53 eV or less at 0. A bound isn't a run's energy, but that of the next charge with a weakly bound carrier added. Counted from the valence-band top, the runs put the level (+3/+1) at 1.15 eV. In mid-gap the formation energy came out at 7.41 eV.", "With two or more holes, this defect may have a lower structure than the search found, since the atoms around it can then bond or move in more ways than were tried. So the values that this is likeliest to change aren't given, and the others are for the structures that were found."]}, "run_times": {"this_property": ["Our DFT code, r²SCAN single point (14 atoms, 75 k-points): 3 s on 4 vCPUs (AMD EPYC).", "Our DFT code, HSE06 single point with band energies (14 atoms, 5×5×5 k-mesh, bands at 1 k-point): 47 s on 16 vCPUs (Intel Xeon).", "Our DFT code, r²SCAN single point with band energies (14 atoms, 128 k-points, bands at 4 k-points): 4 s on 4 vCPUs (AMD EPYC).", "Our DFT code, r²SCAN DFPT Γ-point phonons, permittivity and Born charges with their ground state (14 atoms, 6×6×6 k-mesh, further k-points of its own for the field's response): 47 s on 16 vCPUs (AMD EPYC).", "pydefect, finite-size charge corrections, 26 runs: 2 to 4 s each on 4 vCPUs, summing to 62 s.", "Our DFT code, r²SCAN relaxation of a supercell's atoms, to compare its spins, 4 runs (84 atoms, 1 k-point): from 1.7 min (3 steps) to 7.4 min (spin-polarised, 5 steps) on 4 vCPUs (Intel Xeon), summing to 15 min.", "Its runs, timed or not, include those on the perfect crystal, and any on an element, but not those behind its hull of competing phases."]}}